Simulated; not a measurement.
{"formula": "RbZn2(BO3)Br2", "space_group": "R32", "property": "relaxed structure and formation energy", "method": {"name": "r²SCAN", "program": "dft", "known_error": "On oxides and halides in our tests, it missed measured formation enthalpies by 0.07 eV per atom and volumes by 1% on average. Its competing phases and elements may have used one too. Put on one zero, their energies agreed within 0.13 meV per atom in nine of ten, but about one magnetic run in fifty ended in another state."}, "notes": ["A learned potential took the relaxation's first steps, and DFT finished it. No distortion of lower symmetry was looked for, except any that an order of spins or orbitals brings, so the crystal may be unstable against one.", "The hull is built from a list of measured and predicted phases of these elements, in the same method. Most of those were relaxed by a learned potential and then loosely by DFT, which in a few left the potential's cell as it was.", "Our list of phases has no other structure of this formula, so none was compared.", "The gap in r²SCAN is typically 20 to 30% too narrow, by our tests."], "structure": {"cell": {"a": 4.986, "c": 29.466}, "sites": [["Rb", "3a", 0, 0, 0], ["Zn", "6c", 0, 0, 0.1902], ["B", "3b", 0, 0, 0.5], ["O", "9e", 0.2759, 0, 0.5], ["Br", "6c", 0, 0, 0.2717]], "relaxed_in": "r²SCAN", "before_relaxation": {"source": "a calculated one from the Open Quantum Materials Database", "space_group": "R32", "cell": {"a": 5.016, "c": 28.75}, "sites": [["Rb", "3a", 0, 0, 0], ["Zn", "6c", 0, 0, 0.1919], ["B", "3b", 0, 0, 0.5], ["O", "9e", 0.2752, 0, 0.5], ["Br", "6c", 0, 0, 0.275]]}}, "values": {"formation_energy_eV_per_atom": -1.924, "energy_above_hull_meV_per_atom": 0, "cohesive_energy_eV_per_atom": 4.27, "band_gap_eV": 4.3, "gap_is_direct": false, "least_direct_gap_eV": 4.49, "density_g_per_cm3": 3.42, "volume_Å3_per_atom": 23.49, "magnetic_order": "none", "dimensions_of_bonding": 3, "is_polar": false, "nearest_neighbours_Å": {"B–O": 1.38, "Zn–O": 1.95, "Zn–Br": 2.4, "Rb–Br": 3.4}, "neighbours": {"Rb": "6 Br at 3.40 Å [RbBr₆ octahedron, angles 86 to 94°]", "Zn": "3 O at 1.95 Å and 1 Br at 2.40 Å [ZnO₃Br tetrahedron]", "B": "3 O at 1.38 Å", "O": "1 B at 1.38 Å and 2 Zn at 1.95 Å", "Br": "1 Zn at 2.40 Å and 3 Rb at 3.40 Å"}, "shortest_distances_of_other_pairs_Å": {"Zn–Zn": 3.19}, "lowest_mixture_of_other_formulas": [{"formula": "Zn4B6O13", "space_group": "I-43m", "share_of_atoms": 0.426, "formation_energy_eV_per_atom": -2.308, "structure_is_from": "the Materials Project"}, {"formula": "Rb2ZnBr4", "space_group": "P2_1/m", "share_of_atoms": 0.389, "formation_energy_eV_per_atom": -1.641, "structure_is_by_analogy": true}, {"formula": "ZnO", "space_group": "P6_3mc", "share_of_atoms": 0.185, "formation_energy_eV_per_atom": -1.636, "structure_is_from": "the Materials Project"}], "energy_above_that_mixture_meV_per_atom": 0}, "measured": ["Measured: optical gap 5.79 eV (UV absorption edge)."], "notes_on_the_results": {"notes": ["Through its 3 O and 1 Br, Zn shares corners with 3 Zn (Zn–O–Zn 110°) and 3 B. Through its 3 O, B shares corners with 6 Zn. That count leaves out Rb.", "The formation energy is relative to bcc Rb, hcp Zn, α-rhombohedral B, O₂ molecules and solid Br₂.", "The relaxed crystal is itself among the listed phases, one from our own calculations.", "No moments survive from a start with parallel spins.", "The band gap is indirect, from a point near k = (0.33, 0.33, 0) to Γ. The least direct gap lies at Γ. Here k is in the reciprocal axes of the conventional cell."]}, "run_times": {"relaxation_and_ground_state": ["r²SCAN single point, 2 runs (9 atoms): 8 s (49 k-points, spin-polarised) and 12 s (242 k-points) on 4 vCPUs (AMD EPYC).", "r²SCAN relaxation (9 atoms, 49 k-points, 5 steps): 9 s on 4 vCPUs (AMD EPYC).", "r²SCAN single point with band energies, 2 runs (9 atoms, 49 k-points): 10 s (bands at 14 k-points) and 11 s (bands at 57 k-points) on 4 vCPUs (AMD EPYC).", "Together these used 3.3 vCPU-minutes."]}}